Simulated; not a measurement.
{"formula": "Sr2TeAt2", "space_group": "P-3m1", "property": "refractive index and optical absorption", "method": {"name": "r²SCAN+rVV10 by independent particles, moved to HSE06's gap, without excitons, local fields, phonons or spin–orbit coupling", "program": "dft", "known_error": "In our tests on 54 crystals with direct gaps over 1.2 eV, it missed the refractive index measured below the gap by 3% on average, while Abbe numbers were about a quarter too high, and absorption near the edge was often only half the measured."}, "notes": ["Local fields would lower the index and the absorption most for light polarised perpendicular to its layers. In our tests on four layered semiconductors, that index less the one within the layers was 0.2 to 0.6 too high, so a large birefringence may be half the real one, and a small one many times too small or of the wrong sign.", "The onsets share the error of HSE06's gap. We have no test against measurement on compounds of Po or At, and in our tests on 56 of Tl, Pb or Bi, HSE06 without spin–orbit coupling missed the measured gap by 0.5 eV on average, and was usually too wide.", "The remaining notes are on the crystal's structure and ground state.", "Nearly all the compounds of At from which the hull is built are copies of like elements' compounds, so a missing competing phase is likelier than usual.", "Spin–orbit coupling, left out unless a result names it, is strong in At. In our r²SCAN tests it raised four astatides' formation energies by 0.2 eV per At atom, lowered KAtF₄'s by as much, and narrowed the astatides' gaps by up to 0.9 eV.", "The gap in r²SCAN+rVV10 is typically 20 to 30% too narrow, by our tests.", "With spin–orbit coupling a gap in r²SCAN+rVV10 is usually too narrow, so it needn't be nearer the real one than the gap without."], "caution": "Some of these results are doubtful; see the notes after them.", "structure": {"cell": {"a": 4.753, "c": 11.136}, "sites": [["Sr", "2d", "1/3", "2/3", 0.172], ["Te", "1a", 0, 0, 0], ["At", "2d", "1/3", "2/3", 0.6534]], "relaxed_in": "r²SCAN+rVV10", "starting_structure": "a guess, made by putting other elements into another crystal's structure, with its cell estimated from like compounds, by learned potentials and a fit to DFT's volumes"}, "values": {"refractive_index_at_long_wavelengths": 2.14, "electronic_permittivity": 4.59, "refractive_index_at_589_nm": 2.26, "refractive_index_at_589_nm_by_polarisation": {"across c": 2.26, "along c": 2.25}, "birefringence_at_long_wavelengths": 0.003, "birefringence_at_589_nm": 0.006, "abbe_number": 13, "onset_of_direct_absorption_at_1_per_μm_eV": 3.78, "onset_above_band_gap_eV": 0.51, "onset_of_direct_absorption_at_10_per_μm_eV": 3.85, "direct_absorption_at_589_nm_per_μm": 0, "efficiency_of_an_ideal_solar_cell_0.5_μm_thick_by_direct_absorption_percent": 0.3}, "ground_state": {"method": "r²SCAN+rVV10", "program": "dft", "energy_above_hull_meV_per_atom": 2, "magnetic_order": "none"}, "notes_on_the_results": {"notes": ["Every transition is moved up by 0.24 eV, which makes the least direct gap 3.71 eV, as in HSE06. The band gap in HSE06 is 3.27 eV, and without phonons nothing is absorbed between the two.", "The transition across r²SCAN+rVV10's least direct gap, at Γ, is allowed: its Kane energy 2|p|²/m is 4.05 eV, as a mean over polarisations (0.00 across c and 12 along c). Another strong transition lies only 0.10 eV higher, and isn't counted.", "The polarisations' onsets lie close together: their spread, from where one reaches 1 per μm to where all do, is 0.05 eV.", "Up to 11 eV, the mean ε₂, smoothed by 0.1 eV, has peaks of 5.4 at 4.3 eV and 8.5 at 6.0 eV.", "Spin–orbit coupling, which is left out, narrows the least direct gap by 0.70 eV, and may move the onsets by as much. A solar cell's efficiency could be far from this one."]}, "run_times": {"this_property": ["HSE06 single point with band energies (5 atoms, 50 k-points, bands at 3 k-points): 32 s on 16 vCPUs (Intel Xeon).", "r²SCAN+rVV10 single point with independent-particle optics, 2 runs (5 atoms, 72 k-points): 26 s (1 k-point for the optics, 25 empty bands) and 5.2 min (47 empty bands, k·p interpolation between the k-points) on 4 vCPUs (Intel Xeon).", "Together these used 31 vCPU-minutes."]}}